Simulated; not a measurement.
{"formula": "RhIr2Sn4", "space_group": "C2/m", "property": "plasma frequency and Fermi velocity", "method": {"name": "r²SCAN", "program": "The DFT code and BoltzTraP2 26.3.1", "known_error": "In our tests on 28 metals, its plasma frequencies missed the measured ones by 13% in the median and were mostly too high, most of all in the magnets Fe and FeSn, at 1.7 and 2.6 times the measured."}, "notes": ["BoltzTraP2 interpolated the bands from 1074 irreducible k-points. The sums over the Fermi surface are at 300 K, without spin–orbit coupling. The plasma frequency is Drude's, unscreened. All electrons are taken to have one mean free path λ, which isn't calculated. Correlations that make electrons heavier are left out."], "structure": {"cell": {"a": 12.948, "b": 3.945, "c": 6.324, "beta": 113.27}, "sites": [["Rh", "2a", 0, 0, 0], ["Ir", "4i", 0.2454, 0, 0.3022], ["Sn", "4i", 0.156, 0, 0.8283], ["Sn", "4i", 0.4033, 0, 0.7128]], "relaxed_in": "r²SCAN", "starting_structure": "a calculated one from the Alexandria database"}, "values": {"plasma_frequency_eV": 4.13, "rms_fermi_velocity_1e5_m_per_s": 5.98, "resistivity_times_mean_free_path_1e-16_ohm_m2": 18.1, "lowest_plasma_frequency_eV": 2.78, "highest_plasma_frequency_eV": 5.57, "resistivity_times_mean_free_path_along_best_axis_1e-16_ohm_m2": 10.5, "resistivity_times_mean_free_path_along_worst_axis_1e-16_ohm_m2": 39.0}, "ground_state": {"method": "r²SCAN", "program": "dft", "energy_above_hull_meV_per_atom": 59, "magnetic_order": "none"}, "notes_on_the_results": {"notes": ["The plasma frequency is 5.57 eV along b, 3.54 at 11° from c and 2.78 at 11° from the normal to the bc plane, with a root mean square of 4.13. On their own k-mesh, these sums have 0.39 states per eV and atom at the Fermi level.", "The resistivity times λ is 10.5 × 10⁻¹⁶ Ω m² along b, 22.3 at 13° from c and 39.0 at 13° from the normal to the bc plane, with a harmonic mean of 18.1."]}, "run_times": {"this_property": ["r²SCAN single point with band energies, 5 runs (7 atoms, 320 k-points): from 8 s (bands at 146 k-points) to 19 s (bands at 1,074 k-points) on 16 vCPUs, summing to 66 s.", "BoltzTraP2, band interpolation and Boltzmann transport, 3 runs (7 atoms, 4 bands): from 3 s (146 irreducible k-points) to 7 s (1,074 irreducible k-points) on 4 vCPUs (AMD EPYC), summing to 14 s.", "Together these used 19 vCPU-minutes."]}}